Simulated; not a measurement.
{"material": "amorphous SiO₂/largely crystalline HfO₂ with an oxide layer of 50% Dy and 50% Gd", "family": "dipole layers between amorphous silica and largely crystalline hafnia", "design": {"dopant": "Dy", "codopant": "Gd", "share": 50}, "added_cations_1e14_per_cm2": {"Dy": 3.63, "Gd": 3.63}, "method": "Learned potentials made this structure. NEP89 quenched the two films, and PET-MAD relaxed them, and then, with every mass set to 25 u, melted the middle of the stack at 5000 K, held it at 3200 K for 4.5 ps, cooled it to 1400 K in 9 ps and then to 100 K, and relaxed it. r²SCAN in VASP at 420 eV (PAW, Γ point, dipole correction) then relaxed it for up to 12 steps, towards 0.12 eV/Å. Atoms tagged 0 stayed where the potentials put them, and those tagged 2 moved as one body. A threshold shift is the vacuum step of a blank, which is the same stack with a layer of HfO₂, less this stack's. The learned potential is poor for open 4f shells, so it melted Y in place of Dy, and only the DFT relaxation tells the two apart. There Dy is trivalent, with its 4f electrons held in the core, so their levels are left out of the gap. The learned potential is poor for open 4f shells, so it melted Y in place of Gd, and only the DFT relaxation tells the two apart. There Gd is trivalent, with its 4f electrons held in the core, so their levels are left out of the gap. Our DFT code has no PAW file of Eu, Gd or Yb with 4f in the core, so VASP calculated these cells. The undoped ones are our DFT code's.", "check_against_measurements": "This method missed its check: for six elements, differences between mean shifts were 0.32 V off, where 0.25 was allowed and predicting no change gives 0.44. That supports a large change's direction, and not its size. The other quantities are unchecked. Measured with Dy alone, in other stacks: about −0.25 V from a 1 nm cap, of which an unknown share reached the interface (Van Elshocht et al., Journal of Vacuum Science and Technology B 27, 209, 2009). Measured with Gd alone, in other stacks: about −0.35 V from a cap of unknown dose, though +0.11 V without the gate's silicon overlayer (Caraveo-Frescas et al., Applied Physics Letters, 2012).", "limits": "There is no silicon channel, gate metal or fixed charge, and the layer was put at the interface by hand. The potentials have no explicit long-range electrostatics. PET-MAD's energies favour large dipoles more than r²SCAN's do, so it probably exaggerates differences between layers. The slab's free faces can set its gap. The melt's height is fixed by an assumed volume for each oxide, which the added thickness mostly repeats.", "note": "This is one small glass. Its step scatters from glass to glass by 0.6 to 1.2 V, depending on the layer, so only the mean of many is a prediction. A state's shares are of its weight inside VASP's PAW spheres, and another division would give other shares.", "caution": "Some of these results are doubtful; see the notes after them.", "zero_of_the_shifts": "The blank only adds HfO₂ to HfO₂, which should shift nothing, yet its vacuum step lies 0.26 ± 0.05 V from that of the stack with no layer, for an unknown cause. So the zero of these shifts is unsure by about that much, and those from the blank were mostly more negative than the measured ones.", "threshold_shift_of_all_cells_V": {"mean": -0.397, "standard_error": 0.07, "cells": 128, "mean_from_the_stack_with_no_layer": -0.133}, "r2SCAN": {"vacuum_step_hafnia_less_silica_eV": -1.862, "slab_gap_eV": 3.84, "highest_filled_state_shares": {"O": 0.91, "Si": 0.0, "Hf": 0.01, "Dy": 0.02, "Gd": 0.06}, "lowest_empty_state_shares": {"O": 0.14, "Si": 0.0, "Hf": 0.85, "Dy": 0.01, "Gd": 0.0}, "threshold_shift_V": -0.141, "largest_force_left_eV_per_angstrom": 0.265, "dopants": {"Dy": {"effective_coordination_number": 5.68, "oxygen_bond_angstrom": 2.268, "share_of_its_oxygens_on_Si": 0.45, "share_of_its_oxygens_on_Hf": 0.55}, "Gd": {"effective_coordination_number": 5.31, "oxygen_bond_angstrom": 2.258, "share_of_its_oxygens_on_Si": 0.55, "share_of_its_oxygens_on_Hf": 0.5}}, "Si_O_Si_bridges": 42, "oxygens_on_one_Si": 12, "O_O_bonds": 0}, "structure_from_the_learned_potentials": {"cell_angstrom": [10.5, 10.5, 30.0], "elements": "O O Si O Si Si Si O O O O Si O O O O O O O Si O Si O Si O Si Si O O Si O Si O O O O O Si O O Si O Si Si O O Si O O O O Si Si O O O Si O Si O O O O O O O O Si O Si Si O Hf O O Hf O Hf O O Hf O Hf O O O O O Hf Hf O O Hf O O O O Hf O O Hf O O O O O O O Hf Hf O O O O Hf O Hf O Hf Hf O O Hf Hf Hf O O Hf O O Hf O Hf O O O O Hf O Hf O O O O O Dy O O O Dy Gd O Gd O O O Gd O Gd O Dy O O Dy", "tags": "01110001101101101001010101101101101111000100010111111011000110001001110122111111122221211221121121211211112212212122222112221121222221112211212111111111111111111111", "positions_angstrom": [[1.367, 3.552, 9.386], [0.203, 5.446, 10.996], [6.931, 4.808, 9.91], [4.271, 4.984, 12.407], [2.68, 0.043, 7.591], [1.785, 3.06, 7.89], [7.221, 2.867, 6.275], [3.827, 8.308, 11.086], [10.211, 10.269, 12.444], [1.906, 1.447, 7.823], [6.116, 0.538, 11.498], [3.208, 9.105, 12.348], [5.672, 4.278, 8.978], [1.416, 10.283, 14.572], [6.423, 4.96, 13.665], [3.459, 10.0, 8.937], [3.217, 3.41, 14.075], [0.466, 3.497, 6.965], [2.461, 7.602, 8.917], [7.975, 1.062, 14.204], [6.526, 1.433, 5.874], [0.306, 0.64, 13.753], [8.234, 2.994, 7.627], [7.448, 10.305, 10.835], [9.153, 5.465, 6.897], [5.691, 5.858, 12.483], [5.724, 1.744, 15.626], [6.089, 9.77, 7.108], [8.484, 1.042, 10.635], [5.041, 1.052, 12.575], [8.081, 5.749, 9.216], [0.526, 9.326, 11.325], [10.061, 2.966, 11.244], [5.876, 3.805, 6.488], [9.465, 0.598, 14.746], [0.255, 7.854, 11.964], [6.318, 5.805, 11.014], [0.775, 3.932, 10.824], [10.291, 7.312, 8.21], [7.688, 7.738, 7.686], [4.943, 3.433, 7.799], [1.886, 8.329, 16.338], [8.811, 6.591, 8.018], [9.366, 3.856, 6.745], [3.839, 0.305, 6.444], [1.998, 9.92, 11.679], [5.399, 0.698, 6.84], [2.037, 3.769, 11.79], [8.964, 6.307, 13.02], [7.977, 9.049, 11.629], [5.529, 7.354, 13.011], [10.476, 6.274, 12.391], [8.547, 2.451, 11.388], [5.242, 8.067, 8.898], [7.559, 3.547, 10.729], [8.154, 2.118, 12.97], [3.756, 8.474, 9.469], [8.5, 3.417, 5.356], [6.584, 8.789, 8.275], [4.174, 2.232, 11.874], [0.905, 5.705, 13.556], [1.533, 9.385, 7.295], [3.312, 3.668, 7.588], [7.314, 9.8, 9.324], [4.248, 10.163, 13.04], [0.505, 9.265, 9.688], [5.182, 1.82, 8.03], [1.505, 8.686, 14.784], [5.428, 1.745, 14.014], [3.45, 3.565, 12.49], [1.046, 8.33, 8.474], [0.788, 2.089, 13.525], [8.82, 9.552, 23.11], [5.322, 0.487, 24.637], [0.726, 6.42, 18.345], [10.42, 7.768, 17.056], [3.393, 7.202, 19.203], [6.056, 4.216, 18.123], [6.924, 8.64, 19.096], [5.203, 6.924, 20.921], [1.645, 0.178, 19.045], [0.067, 5.42, 22.829], [1.815, 4.3, 23.114], [3.57, 0.164, 22.826], [3.568, 5.411, 22.819], [7.876, 3.478, 18.314], [0.07, 0.169, 22.818], [8.715, 8.789, 17.309], [2.097, 3.475, 18.085], [7.07, 6.887, 24.211], [1.818, 0.486, 24.638], [4.094, 4.859, 18.4], [3.783, 8.607, 20.529], [1.815, 2.928, 24.588], [2.182, 1.584, 17.711], [10.162, 0.785, 18.637], [5.314, 2.929, 24.592], [5.522, 10.387, 18.28], [3.567, 2.885, 22.632], [5.183, 0.422, 16.335], [8.787, 9.874, 19.048], [8.817, 5.739, 24.644], [10.472, 8.108, 14.879], [3.558, 9.838, 18.863], [0.286, 8.848, 18.877], [2.25, 1.222, 20.536], [0.068, 8.142, 22.631], [7.068, 8.141, 22.628], [7.178, 7.418, 20.63], [0.069, 6.89, 24.216], [5.319, 5.738, 24.633], [6.994, 5.99, 18.959], [0.07, 2.893, 22.63], [9.127, 6.524, 20.482], [3.57, 6.884, 24.207], [3.569, 8.137, 22.623], [0.07, 1.636, 24.212], [7.07, 0.168, 22.82], [7.07, 1.634, 24.216], [3.908, 2.292, 20.624], [8.772, 9.15, 20.923], [8.82, 0.486, 24.638], [1.819, 9.551, 23.11], [3.569, 1.634, 24.216], [0.462, 7.518, 20.56], [5.018, 1.791, 19.071], [8.818, 8.181, 24.584], [3.705, 5.544, 20.375], [5.318, 8.179, 24.581], [8.821, 2.928, 24.586], [5.318, 4.296, 23.113], [7.07, 5.416, 22.822], [8.819, 4.303, 23.116], [0.171, 3.524, 18.221], [5.474, 8.525, 17.074], [2.599, 3.74, 20.093], [1.821, 8.18, 24.582], [5.32, 9.55, 23.11], [5.32, 9.727, 20.984], [7.087, 7.38, 17.259], [1.821, 5.738, 24.64], [9.024, 6.289, 16.871], [7.064, 2.889, 22.635], [1.834, 6.192, 21.024], [5.086, 4.082, 20.938], [8.567, 8.489, 13.547], [7.387, 1.835, 15.55], [1.81, 9.138, 20.932], [9.557, 3.698, 15.551], [8.205, 5.302, 14.915], [1.074, 3.89, 14.63], [4.174, 6.754, 15.462], [5.305, 8.559, 14.802], [2.327, 4.58, 16.418], [7.147, 10.193, 14.047], [7.308, 7.562, 15.201], [4.654, 4.769, 15.032], [6.432, 5.387, 16.55], [3.023, 6.622, 17.213], [7.437, 0.623, 18.258], [9.327, 5.136, 18.71], [5.291, 3.077, 16.426], [2.655, 8.261, 13.661], [9.13, 2.153, 17.175]]}, "structure_after_r2SCAN": {"cell_angstrom": [10.5, 10.5, 30.0], "elements": "O O Si O Si Si Si O O O O Si O O O O O O O Si O Si O Si O Si Si O O Si O Si O O O O O Si O O Si O Si Si O O Si O O O O Si Si O O O Si O Si O O O O O O O O Si O Si Si O Hf O O Hf O Hf O O Hf O Hf O O O O O Hf Hf O O Hf O O O O Hf O O Hf O O O O O O O Hf Hf O O O O Hf O Hf O Hf Hf O O Hf Hf Hf O O Hf O O Hf O Hf O O O O Hf O Hf O O O O O Dy O O O Dy Gd O Gd O O O Gd O Gd O Dy O O Dy", "tags": "01110001101101101001010101101101101111000100010111111011000110001001110122111111122221211221121121211211112212212122222112221121222221112211212111111111111111111111", "positions_angstrom": [[1.367, 3.552, 9.386], [0.391, 5.524, 10.992], [6.954, 4.787, 9.902], [4.398, 5.157, 12.468], [2.68, 0.043, 7.591], [1.785, 3.06, 7.89], [7.221, 2.867, 6.275], [3.903, 8.32, 11.078], [10.353, 10.339, 12.488], [1.906, 1.447, 7.823], [6.325, 0.581, 11.514], [3.327, 9.2, 12.299], [5.672, 4.278, 8.978], [1.638, 10.382, 14.537], [6.602, 5.017, 13.654], [3.459, 10.0, 8.937], [3.452, 3.454, 14.05], [0.466, 3.497, 6.965], [2.461, 7.602, 8.917], [8.223, 1.121, 14.198], [6.526, 1.433, 5.874], [0.521, 0.741, 13.732], [8.234, 2.994, 7.627], [7.622, 10.34, 10.794], [9.153, 5.465, 6.897], [5.866, 5.956, 12.504], [5.955, 1.801, 15.589], [6.089, 9.77, 7.108], [8.659, 1.082, 10.573], [5.216, 1.155, 12.525], [8.081, 5.749, 9.216], [0.592, 9.381, 11.322], [10.164, 3.085, 11.304], [5.876, 3.805, 6.488], [9.731, 0.79, 14.789], [0.362, 7.92, 12.005], [6.392, 5.799, 11.007], [0.913, 3.989, 10.848], [10.291, 7.312, 8.21], [7.688, 7.738, 7.686], [4.943, 3.433, 7.799], [2.133, 8.444, 16.273], [8.811, 6.591, 8.018], [9.366, 3.856, 6.745], [3.839, 0.305, 6.444], [2.087, 9.964, 11.616], [5.399, 0.698, 6.84], [2.244, 3.846, 11.732], [9.168, 6.281, 13.044], [8.248, 9.109, 11.563], [5.852, 7.477, 12.995], [10.67, 6.321, 12.401], [8.675, 2.488, 11.353], [5.242, 8.067, 8.898], [7.627, 3.53, 10.692], [8.32, 2.145, 12.935], [3.756, 8.474, 9.469], [8.5, 3.417, 5.356], [6.584, 8.789, 8.275], [4.443, 2.4, 11.821], [1.154, 5.787, 13.538], [1.533, 9.385, 7.295], [3.312, 3.668, 7.588], [7.314, 9.8, 9.324], [4.36, 10.291, 12.933], [0.505, 9.265, 9.688], [5.182, 1.82, 8.03], [1.72, 8.783, 14.733], [5.629, 1.754, 13.992], [3.651, 3.69, 12.47], [1.046, 8.33, 8.474], [1.035, 2.172, 13.449], [9.403, 9.674, 22.891], [5.905, 0.61, 24.418], [1.059, 6.53, 18.349], [10.698, 7.822, 16.962], [4.274, 7.306, 18.978], [6.328, 4.052, 18.213], [7.48, 8.574, 19.102], [5.716, 6.973, 20.943], [2.044, 0.295, 18.924], [0.65, 5.542, 22.609], [2.398, 4.423, 22.895], [4.153, 0.286, 22.606], [4.151, 5.534, 22.6], [8.202, 3.49, 18.244], [0.653, 0.292, 22.598], [9.06, 8.854, 17.206], [2.446, 3.626, 18.089], [7.652, 7.01, 23.991], [2.4, 0.608, 24.419], [4.371, 4.879, 18.291], [4.225, 8.7, 20.344], [2.398, 3.05, 24.369], [2.601, 1.764, 17.67], [10.56, 0.86, 18.505], [5.897, 3.052, 24.373], [5.927, 10.413, 18.234], [4.15, 3.008, 22.413], [5.465, 0.474, 16.318], [9.216, 9.931, 18.93], [9.4, 5.862, 24.425], [10.694, 8.192, 14.831], [3.919, 9.946, 18.69], [0.704, 8.954, 18.7], [2.675, 1.352, 20.404], [0.651, 8.265, 22.412], [7.651, 8.263, 22.408], [7.652, 7.28, 20.54], [0.652, 7.012, 23.997], [5.902, 5.861, 24.414], [7.391, 5.935, 18.98], [0.653, 3.016, 22.411], [9.626, 6.503, 20.456], [4.153, 7.007, 23.988], [4.152, 8.26, 22.404], [0.653, 1.758, 23.993], [7.653, 0.291, 22.601], [7.653, 1.756, 23.996], [4.315, 2.389, 20.467], [9.488, 9.254, 20.782], [9.403, 0.609, 24.419], [2.402, 9.674, 22.89], [4.152, 1.757, 23.997], [0.873, 7.669, 20.363], [5.484, 2.062, 18.894], [9.401, 8.304, 24.364], [4.253, 5.68, 20.224], [5.901, 8.302, 24.362], [9.404, 3.05, 24.366], [5.901, 4.419, 22.894], [7.653, 5.538, 22.603], [9.402, 4.426, 22.896], [0.521, 3.58, 18.156], [5.95, 8.676, 17.099], [2.998, 3.917, 20.15], [2.404, 8.302, 24.363], [5.903, 9.673, 22.89], [5.731, 9.93, 20.664], [7.411, 7.343, 17.247], [2.404, 5.861, 24.42], [9.33, 6.326, 16.853], [7.647, 3.012, 22.416], [2.497, 6.589, 20.785], [5.636, 4.166, 20.635], [8.77, 8.463, 13.484], [7.612, 1.914, 15.511], [2.292, 9.297, 20.719], [9.79, 3.761, 15.55], [8.373, 5.3, 14.934], [1.306, 3.96, 14.641], [4.492, 6.927, 15.489], [5.613, 8.718, 14.812], [2.613, 4.692, 16.381], [7.459, 10.215, 14.062], [7.574, 7.557, 15.205], [4.865, 4.852, 15.096], [6.71, 5.408, 16.607], [3.272, 6.747, 17.188], [7.806, 0.644, 18.212], [9.653, 5.141, 18.659], [5.542, 3.128, 16.398], [2.836, 8.34, 13.611], [9.436, 2.191, 17.09]]}, "notes_on_the_results": {"known_limit": "Where our DFT code holds a lanthanide's 4f shell in the core, it uses pslibrary's PAW files with an added f projector. That projector was set by agreement with VASP, so a repeat in VASP isn't wholly independent. "}, "run_times": ["melt and quench of 2 cells with the learned potential PET-MAD, 64 runs (164 atoms): 2,118 to 5,476 s each on 4 vCPUs (AMD EPYC, Intel Xeon).", "r²SCAN relaxation in VASP, 128 runs (164 atoms): 1,031 to 5,583 s each on 16 vCPUs (AMD EPYC, Intel Xeon).", "HSE06 single point in VASP, 4 runs (164 atoms): 1,487 to 2,239 s each on 16 vCPUs (AMD EPYC)."]}